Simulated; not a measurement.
{"formula": "La3Y5S8", "space_group": "R-3m", "property": "optical response and colour of a metal", "method": {"name": "r²SCAN", "program": "dft", "known_error": "In our tests on 21 metals, its reflectance near 633 nm missed the measured one by 4 percentage points in the median, but by 19 to 28 in copper, TiN and AuAl₂, and in an earlier test by 38 in VN."}, "notes": ["The spectrum is that of independent particles, without local fields or spin–orbit coupling. The free electrons' damping isn't calculated, but taken as 0.1 eV. The transitions between bands are smeared by 0.1 eV, and their lifetimes, which would smooth peaks and dips, are left out.", "A reflectance is a flat surface's at normal incidence, and the colour is that of its mirror reflection in daylight. They and ε are means over polarisations. The film is free-standing and has that mean ε, and the sunlight is AM1.5G. The sphere is far smaller than the wavelength, and a value for a range is a mean over photon energy.", "r²SCAN misplaces the f levels of La, so the transitions from or to them are unreliable.", "The lowest plasmon is taken as the first energy at which ε₁ rises through zero with an ε₂ under 2, or under 5 if that zero is sharp. The strongest peak of energy loss can lie far higher."], "values": {"unscreened_plasma_energy_of_free_electrons_eV": 5.59, "least_unscreened_plasma_energy_over_polarisations_eV": 5.52, "polarisation_of_plasmon_and_onset": "none, as they are those of the mean ε", "lowest_plasmon_eV": 2.99, "interband_onset_eV": null, "width_of_clear_window_above_plasmon_eV": 0.0, "reflectance_percent": {"450 nm": 32, "550 nm": 53, "633 nm": 73, "650 nm": 76}, "permittivity_at_633_nm": {"ε1": -5.0, "ε2": 2.4}, "interband_ε2": {"0.5 eV": 21, "0.75 eV": 6.1, "1 eV": 3.0, "1.25 eV": 2.1, "1.5 eV": 1.6, "2 eV": 2.0, "3 eV": 1.4, "5 eV": 3.7}, "plasmonic_quality_−ε1/ε2_at_633_nm": 2.1, "colour_CIELAB": {"L*": 79, "a*": 6, "b*": 26, "C*": 27}, "sunlight_absorbed_by_an_opaque_piece_percent": 28, "daylight_through_a_10_nm_film_percent": 73, "width_of_hyperbolic_range_eV": 0.0, "absorption_of_a_small_sphere_in_water_um2_per_um3": {"400 to 700 nm": 60, "700 to 1350 nm": 4.3}, "mean_interband_ε2_from_800_to_2500_nm": 4.9}, "structure": {"cell": {"a": 7.959, "c": 19.874}, "sites": [["La", "9d", 0.5, 0, 0.5], ["Y", "3a", 0, 0, 0], ["Y", "3b", 0, 0, 0.5], ["Y", "9e", 0.5, 0, 0], ["S", "6c", 0, 0, 0.2571], ["S", "18h", 0.1622, 0.8378, 0.5881]], "relaxed_in": "r²SCAN", "starting_structure": "a calculated one from the Alexandria database"}, "ground_state": {"method": "r²SCAN", "program": "dft", "energy_above_hull_meV_per_atom": 12, "magnetic_order": "none"}, "notes_on_the_results": {"notes": ["The free electrons' plasma energy is 5.59 eV (5.5 across c and 5.7 along c). With the transitions between bands, the lowest plasmon lies at 2.99 eV, where the mean ε₁ rises through zero and ε₂, with the free electrons' part, is 1.6. By axis, the lowest plasmons are: 3.02 eV across c and 2.93 eV along c.", "Up to 8 eV, the mean ε₂ of the transitions between bands has local peaks of 2.4 at 2.4 eV and 7.8 at 6.6 eV. It is already over 1 at 0.3 eV, the lowest energy that is looked at, so no onset is given. But it falls under 1 higher up. Counting only energies below 5 eV, it stays there longest from 3.35 eV, and that stretch ends at 4.04 eV. It is over 1 at the plasmon, so no clear window, in which it would stay under 1, opens there.", "At 633 nm, depending on the polarisation, it reflects 71% across c and 76% along c, a contrast of 5 points.", "Between 0.5 and 5 eV, a small sphere of it in water absorbs with its most prominent peak at 2.15 eV, where its cross-section for each volume is 93 μm² per μm³ and ε is −3.3 + 2.1i. The sphere's plasmon needs ε₁ near −3.5 and a small ε₂.", "From 2.94 eV to 3.01 eV, ε₁ is negative for one polarisation and positive for another. But to count as hyperbolic it has to be larger in size than ε₂ in both, and no such range is 0.05 eV wide. Within that stretch it comes nearest at 2.98 eV, where ε is −0.15 + 1.6i across c and 0.15 + 1.6i along c."]}, "run_times": {"this_property": ["r²SCAN single point with independent-particle optics (16 atoms, 6×6×6 k-mesh, 233 bands, k·p interpolation between the k-points): 4.1 min on 4 vCPUs (AMD EPYC)."]}}